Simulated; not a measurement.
{"formula": "Ir2ZnSn2", "space_group": "Immm", "property": "plasma frequency and Fermi velocity", "method": {"name": "r²SCAN", "program": "The DFT code and BoltzTraP2 26.3.1", "known_error": "In our tests on 28 metals, its plasma frequencies missed the measured ones by 13% in the median and were mostly too high, most of all in the magnets Fe and FeSn, at 1.7 and 2.6 times the measured."}, "notes": ["BoltzTraP2 interpolated the bands from 911 irreducible k-points. The sums over the Fermi surface are at 300 K, without spin–orbit coupling. The plasma frequency is Drude's, unscreened. All electrons are taken to have one mean free path λ, which isn't calculated. Correlations that make electrons heavier are left out."], "values": {"plasma_frequency_eV": 5.38, "rms_fermi_velocity_1e5_m_per_s": 7.11, "resistivity_times_mean_free_path_1e-16_ohm_m2": 12.7, "lowest_plasma_frequency_eV": 4.78, "highest_plasma_frequency_eV": 6.18, "resistivity_times_mean_free_path_along_best_axis_1e-16_ohm_m2": 10.2, "resistivity_times_mean_free_path_along_worst_axis_1e-16_ohm_m2": 15.4}, "structure": {"cell": {"a": 4.027, "b": 5.64, "c": 7.785}, "sites": [["Ir", "4g", 0, 0.2638, 0], ["Zn", "2b", 0, 0.5, 0.5], ["Sn", "4i", 0, 0, 0.3001]], "relaxed_in": "r²SCAN", "starting_structure": "a calculated one from the Alexandria database"}, "ground_state": {"method": "r²SCAN", "program": "dft", "energy_above_hull_meV_per_atom": 77, "magnetic_order": "none"}, "notes_on_the_results": {"notes": ["The plasma frequency is 6.18 eV along a, 5.08 along c and 4.78 along b, with a root mean square of 5.38. On their own k-mesh, these sums have 0.39 states per eV and atom at the Fermi level.", "The resistivity times λ is 10.2 × 10⁻¹⁶ Ω m² along a, 13.9 along c and 15.4 along b, with a harmonic mean of 12.7."]}, "run_times": {"this_property": ["r²SCAN single point with band energies, 4 runs (5 atoms, 576 k-points): from 17 s (bands at 136 k-points) to 35 s (bands at 320 k-points) on 4 vCPUs (Intel Xeon), summing to 99 s.", "r²SCAN single point with band energies (5 atoms, 576 k-points, bands at 911 k-points): 11 s on 16 vCPUs (Intel Xeon).", "BoltzTraP2, band interpolation and Boltzmann transport, 3 runs (5 atoms, 3 bands): from 8 s (136 irreducible k-points) to 10 s (911 irreducible k-points) on 4 vCPUs (AMD EPYC), summing to 28 s.", "Together these used 11 vCPU-minutes."]}}